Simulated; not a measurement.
{"material": "amorphous SiO₂/largely crystalline HfO₂ with an oxide layer of 50% Dy and 50% Ga", "family": "dipole layers between amorphous silica and largely crystalline hafnia", "design": {"dopant": "Ga", "codopant": "Dy", "share": 50}, "added_cations_1e14_per_cm2": {"Dy": 3.63, "Ga": 3.63}, "method": "Learned potentials made this structure. NEP89 quenched the two films, and PET-MAD relaxed them, and then, with every mass set to 25 u, melted the middle of the stack at 5000 K, held it at 3200 K for 4.5 ps, cooled it to 1400 K in 9 ps and then to 100 K, and relaxed it. r²SCAN in our DFT code at 500 eV (PAW, Γ point, dipole correction) then relaxed it for up to 12 steps, towards 0.12 eV/Å. Atoms tagged 0 stayed where the potentials put them, and those tagged 2 moved as one body. The undoped stacks' and crystalline oxides' values were calculated beforehand in our DFT code, with the same PAW files. A threshold shift is the vacuum step of a blank, which is the same stack with a layer of HfO₂, less this stack's. The learned potential is poor for open 4f shells, so it melted Y in place of Dy, and only the DFT relaxation tells the two apart. There Dy is trivalent, with its 4f electrons held in the core, so their levels are left out of the gap.", "check_against_measurements": "This method missed its check: for six elements, differences between mean shifts were 0.32 V off, where 0.25 was allowed and predicting no change gives 0.44. That supports a large change's direction, and not its size. The other quantities are unchecked. Measured with Dy alone, in other stacks: about −0.25 V from a 1 nm cap, of which an unknown share reached the interface (Van Elshocht et al., Journal of Vacuum Science and Technology B 27, 209, 2009). No measured shift was compared for Ga.", "limits": "There is no silicon channel, gate metal or fixed charge, and the layer was put at the interface by hand. The potentials have no explicit long-range electrostatics. PET-MAD's energies favour large dipoles more than r²SCAN's do, so it probably exaggerates differences between layers. The slab's free faces can set its gap. The melt's height is fixed by an assumed volume for each oxide, which the added thickness mostly repeats.", "note": "This is one small glass. Its step scatters from glass to glass by 0.6 to 1.2 V, depending on the layer, so only the mean of many is a prediction. A state's shares are as our DFT code divides it among the atoms, and another division would give other shares.", "caution": "Some of these results are doubtful; see the notes after them.", "zero_of_the_shifts": "The blank only adds HfO₂ to HfO₂, which should shift nothing, yet its vacuum step lies 0.26 ± 0.05 V from that of the stack with no layer, for an unknown cause. So the zero of these shifts is unsure by about that much, and those from the blank were mostly more negative than the measured ones. This layer's mean shift is negative from the blank and positive from the stack with no layer, so the calculation doesn't show which way it moves a threshold.", "threshold_shift_of_all_cells_V": {"mean": -0.204, "standard_error": 0.069, "cells": 127, "mean_from_the_stack_with_no_layer": 0.061}, "r2SCAN": {"vacuum_step_hafnia_less_silica_eV": -1.566, "slab_gap_eV": 4.043, "highest_filled_state_shares": {"O": 0.95, "Si": 0.01, "Hf": 0.01, "Dy": 0.02, "Ga": 0.02}, "lowest_empty_state_shares": {"O": 0.4, "Si": 0.0, "Hf": 0.59, "Dy": 0.0, "Ga": 0.0}, "threshold_shift_V": 0.464, "largest_force_left_eV_per_angstrom": 0.403, "dopants": {"Dy": {"effective_coordination_number": 5.47, "oxygen_bond_angstrom": 2.28, "share_of_its_oxygens_on_Si": 0.5, "share_of_its_oxygens_on_Hf": 0.59}, "Ga": {"effective_coordination_number": 4.14, "oxygen_bond_angstrom": 1.882, "share_of_its_oxygens_on_Si": 0.38, "share_of_its_oxygens_on_Hf": 0.5}}, "Si_O_Si_bridges": 40, "oxygens_on_one_Si": 16, "O_O_bonds": 0}, "structure_from_the_learned_potentials": {"cell_angstrom": [10.5, 10.5, 29.0], "elements": "O Si O Si O O Si Si O Si O Si O O O O Si O O O O Si Si O O O Si O O O O O Si O O O O Si O O O O Si O O Si Si Si O O O Si O O Si O O O O O O Si Si O O O O O Si Si Si Si O O O O O Hf O Hf O Hf O O O O Hf O O O Hf O O O Hf Hf O O O O O Hf O O O Hf O O O O O Hf Hf Hf Hf Hf Hf O O Hf O O O O Hf Hf O Hf O O Hf O Hf O O O O Hf Hf Hf O O O O O O O Dy Ga Dy O O Ga O O Ga O O O O Dy Ga Dy O", "tags": "11000111100000111010100001100110101010001001010000001100100111111111110012121112111122121221121111122122122212211212212221221212222211112212121111111111111111111111", "positions_angstrom": [[0.187, 7.473, 14.79], [6.526, 2.143, 11.272], [5.775, 4.204, 5.651], [0.482, 7.724, 6.294], [7.397, 4.171, 7.661], [2.859, 3.836, 10.112], [7.076, 0.818, 16.029], [0.327, 8.792, 15.768], [6.373, 3.473, 12.242], [7.151, 4.893, 6.214], [1.87, 5.605, 8.529], [2.647, 4.184, 8.54], [4.549, 8.046, 6.552], [10.038, 4.964, 7.526], [6.828, 2.602, 9.743], [6.085, 5.872, 11.176], [5.858, 7.007, 10.025], [0.224, 9.252, 5.75], [7.323, 7.726, 9.914], [6.677, 8.81, 7.665], [5.101, 1.454, 11.478], [1.114, 0.074, 6.202], [10.056, 5.0, 5.894], [2.691, 8.866, 8.455], [0.391, 0.531, 7.571], [0.551, 3.926, 11.375], [2.135, 3.515, 11.55], [0.072, 7.45, 7.87], [1.223, 1.496, 5.421], [10.265, 6.066, 10.047], [9.494, 9.668, 11.871], [8.544, 4.627, 5.39], [3.143, 8.831, 10.03], [0.797, 4.043, 5.414], [2.424, 1.919, 11.74], [3.434, 2.932, 5.705], [7.301, 10.212, 10.164], [5.918, 7.465, 7.183], [4.088, 4.281, 7.804], [10.306, 6.548, 5.412], [5.229, 4.209, 16.025], [8.363, 1.619, 7.756], [0.286, 5.98, 8.55], [7.814, 1.372, 11.916], [2.669, 10.062, 6.256], [7.115, 4.9, 11.983], [9.507, 0.617, 8.378], [7.537, 9.067, 9.01], [5.611, 6.534, 8.475], [2.092, 7.518, 6.242], [8.942, 9.605, 8.483], [4.738, 3.371, 6.608], [5.712, 1.628, 15.64], [9.635, 1.024, 9.958], [7.131, 2.637, 8.145], [1.788, 3.089, 7.668], [8.494, 4.642, 11.192], [5.706, 2.26, 7.378], [6.842, 6.506, 6.246], [7.55, 5.228, 13.528], [4.568, 7.977, 10.374], [8.644, 0.242, 11.044], [6.525, 8.427, 14.997], [5.845, 8.42, 13.521], [2.651, 4.291, 12.876], [2.033, 8.325, 11.065], [3.504, 10.383, 12.913], [3.461, 10.405, 10.283], [3.62, 0.821, 11.603], [10.017, 5.174, 11.371], [1.808, 2.898, 6.03], [3.081, 8.616, 6.89], [1.893, 0.274, 19.843], [1.901, 9.054, 23.606], [0.154, 5.622, 17.97], [5.402, 9.051, 23.602], [7.181, 9.893, 15.331], [0.169, 6.822, 19.562], [9.082, 8.083, 19.605], [3.652, 2.654, 23.168], [1.895, 2.824, 19.5], [3.622, 1.659, 19.421], [8.323, 1.754, 15.607], [5.373, 8.049, 19.801], [3.654, 4.124, 21.777], [7.154, 4.122, 21.786], [5.44, 4.351, 18.194], [1.91, 6.61, 23.551], [1.719, 8.721, 16.638], [0.151, 4.126, 21.79], [7.151, 2.649, 23.173], [3.691, 5.646, 17.97], [5.492, 0.264, 19.835], [8.901, 6.61, 23.558], [3.625, 6.897, 19.543], [0.175, 1.698, 19.369], [0.182, 3.083, 17.61], [0.001, 0.399, 17.831], [1.925, 5.505, 19.893], [1.905, 3.802, 23.598], [7.156, 1.397, 21.587], [5.327, 9.379, 18.246], [3.66, 6.652, 21.592], [0.144, 1.4, 21.592], [8.944, 2.841, 19.531], [5.404, 5.241, 22.074], [0.149, 9.372, 21.792], [7.155, 6.65, 21.595], [5.371, 5.538, 19.943], [3.65, 9.372, 21.785], [8.9, 3.801, 23.606], [8.872, 4.389, 18.084], [1.865, 4.372, 17.995], [3.653, 7.903, 23.179], [9.153, 6.097, 14.578], [0.151, 7.905, 23.186], [8.902, 5.242, 22.082], [3.678, 8.258, 18.027], [5.403, 1.358, 23.538], [7.152, 7.902, 23.182], [3.651, 1.397, 21.586], [8.815, 0.338, 19.912], [7.154, 9.369, 21.788], [5.403, 6.608, 23.552], [8.829, 9.581, 18.274], [0.15, 2.654, 23.176], [5.392, 2.823, 19.638], [5.403, 10.486, 22.069], [0.154, 6.652, 21.6], [8.9, 9.053, 23.61], [1.9, 10.489, 22.075], [5.399, 3.8, 23.599], [7.165, 6.969, 19.516], [1.716, 8.071, 19.47], [2.171, 5.072, 16.006], [8.88, 5.529, 19.909], [1.9, 1.362, 23.543], [8.9, 10.489, 22.076], [7.15, 1.775, 19.443], [1.905, 5.242, 22.076], [7.099, 5.649, 18.039], [8.898, 1.359, 23.549], [3.689, 3.039, 17.789], [7.133, 8.482, 18.114], [8.656, 4.793, 16.03], [7.137, 3.152, 17.812], [5.321, 8.235, 16.102], [3.262, 7.105, 16.042], [4.114, 8.753, 13.276], [0.167, 1.728, 15.654], [0.312, 10.082, 14.801], [2.827, 7.779, 14.004], [4.138, 2.637, 15.991], [0.069, 3.571, 14.509], [10.09, 6.207, 12.642], [2.164, 9.541, 18.317], [7.785, 7.414, 14.994], [2.499, 2.376, 15.285], [9.668, 8.558, 16.855], [3.662, 0.277, 17.927], [7.081, 3.6, 15.062], [1.833, 4.008, 14.496], [0.637, 8.48, 12.686], [7.129, 0.475, 17.685]]}, "structure_after_r2SCAN": {"cell_angstrom": [10.5, 10.5, 29.0], "elements": "O Si O Si O O Si Si O Si O Si O O O O Si O O O O Si Si O O O Si O O O O O Si O O O O Si O O O O Si O O Si Si Si O O O Si O O Si O O O O O O Si Si O O O O O Si Si Si Si O O O O O Hf O Hf O Hf O O O O Hf O O O Hf O O O Hf Hf O O O O O Hf O O O Hf O O O O O Hf Hf Hf Hf Hf Hf O O Hf O O O O Hf Hf O Hf O O Hf O Hf O O O O Hf Hf Hf O O O O O O O Dy Ga Dy O O Ga O O Ga O O O O Dy Ga Dy O", "tags": "11000111100000111010100001100110101010001001010000001100100111111111110012121112111122121221121111122122122212211212212221221212222211112212121111111111111111111111", "positions_angstrom": [[-0.448, 7.845, 14.511], [6.48, 2.145, 11.256], [5.775, 4.204, 5.651], [0.482, 7.724, 6.294], [7.397, 4.171, 7.661], [2.8, 3.862, 10.114], [6.323, 1.022, 15.544], [-0.34, 9.114, 15.554], [6.304, 3.5, 12.201], [7.151, 4.893, 6.214], [1.87, 5.605, 8.529], [2.647, 4.184, 8.54], [4.549, 8.046, 6.552], [10.038, 4.964, 7.526], [6.803, 2.61, 9.736], [5.881, 5.863, 11.02], [5.865, 7.081, 9.969], [0.224, 9.252, 5.75], [7.372, 7.712, 9.908], [6.677, 8.81, 7.665], [5.044, 1.499, 11.47], [1.114, 0.074, 6.202], [10.056, 5.0, 5.894], [2.691, 8.866, 8.455], [0.391, 0.531, 7.571], [0.361, 3.847, 11.234], [1.973, 3.559, 11.49], [0.072, 7.45, 7.87], [1.223, 1.496, 5.421], [10.267, 6.105, 10.055], [9.418, 9.622, 11.745], [8.544, 4.627, 5.39], [3.274, 8.972, 9.955], [0.797, 4.043, 5.414], [2.366, 2.008, 11.753], [3.434, 2.932, 5.705], [7.249, 10.234, 10.117], [5.918, 7.465, 7.183], [4.088, 4.281, 7.804], [10.306, 6.548, 5.412], [4.477, 4.476, 15.666], [8.363, 1.619, 7.756], [0.286, 5.98, 8.55], [7.772, 1.38, 11.89], [2.669, 10.062, 6.256], [6.944, 4.951, 11.813], [9.507, 0.617, 8.378], [7.537, 9.067, 9.01], [5.611, 6.534, 8.475], [2.092, 7.518, 6.242], [8.942, 9.605, 8.483], [4.738, 3.371, 6.608], [4.968, 1.888, 15.242], [9.607, 1.046, 9.95], [7.131, 2.637, 8.145], [1.788, 3.089, 7.668], [8.329, 4.685, 11.034], [5.706, 2.26, 7.378], [6.842, 6.506, 6.246], [7.214, 5.482, 13.306], [4.724, 8.218, 10.198], [8.588, 0.26, 11.002], [5.925, 8.495, 14.684], [5.214, 8.103, 13.257], [2.297, 4.47, 12.786], [2.36, 8.353, 11.14], [3.447, 10.442, 12.879], [3.385, 10.555, 10.22], [3.548, 0.898, 11.608], [9.861, 5.125, 11.294], [1.808, 2.898, 6.03], [3.081, 8.616, 6.89], [1.174, 0.599, 19.411], [1.18, 9.403, 23.2], [-0.577, 5.928, 17.605], [4.68, 9.401, 23.196], [6.396, 10.101, 14.813], [-0.57, 7.238, 19.112], [8.32, 8.447, 19.342], [2.931, 3.004, 22.762], [1.19, 3.147, 19.148], [2.92, 1.978, 19.022], [7.547, 2.008, 15.149], [4.696, 8.38, 19.397], [2.933, 4.473, 21.371], [6.432, 4.472, 21.38], [4.725, 4.654, 17.82], [1.189, 6.96, 23.144], [1.175, 9.139, 16.194], [-0.57, 4.476, 21.383], [6.429, 2.999, 22.766], [2.998, 5.951, 17.617], [4.806, 0.59, 19.426], [8.179, 6.959, 23.151], [2.933, 7.223, 19.16], [-0.553, 2.039, 18.996], [-0.547, 3.41, 17.307], [-0.826, 0.802, 17.441], [1.194, 5.863, 19.498], [1.184, 4.152, 23.192], [6.434, 1.747, 21.18], [4.675, 9.67, 17.825], [2.938, 7.001, 21.186], [-0.578, 1.75, 21.185], [8.198, 3.148, 19.209], [4.683, 5.59, 21.668], [-0.572, 9.722, 21.386], [6.433, 7.0, 21.189], [4.652, 5.868, 19.56], [2.929, 9.721, 21.379], [8.178, 4.15, 23.2], [8.159, 4.686, 17.799], [1.145, 4.707, 17.675], [2.931, 8.252, 22.772], [8.721, 6.224, 14.437], [-0.57, 8.255, 22.779], [8.18, 5.591, 21.676], [3.01, 8.579, 17.662], [4.681, 1.707, 23.132], [6.43, 8.252, 22.776], [2.929, 1.746, 21.18], [8.071, 0.642, 19.517], [6.432, 9.719, 21.382], [4.682, 6.957, 23.145], [8.141, 9.884, 17.914], [-0.572, 3.003, 22.77], [4.676, 3.147, 19.262], [4.681, 10.835, 21.663], [-0.568, 7.002, 21.194], [8.178, 9.403, 23.204], [1.178, 10.839, 21.669], [4.678, 4.149, 23.192], [6.463, 7.29, 19.124], [1.032, 8.41, 19.058], [1.45, 5.434, 15.718], [8.171, 5.886, 19.532], [1.178, 1.711, 23.136], [8.178, 10.839, 21.67], [6.412, 2.06, 19.022], [1.183, 5.592, 21.67], [6.373, 5.935, 17.677], [8.176, 1.708, 23.143], [2.964, 3.34, 17.422], [6.486, 8.766, 17.704], [7.968, 4.983, 15.801], [6.418, 3.427, 17.421], [4.709, 8.438, 15.812], [2.649, 7.402, 15.738], [3.533, 8.62, 12.782], [-0.654, 2.08, 15.385], [-0.641, 10.492, 14.82], [2.159, 7.889, 13.71], [3.4, 2.879, 15.638], [-0.648, 4.12, 14.238], [9.892, 6.183, 12.539], [1.534, 9.867, 17.912], [7.271, 7.593, 14.862], [1.694, 2.674, 15.038], [9.297, 8.635, 16.88], [3.012, 0.6, 17.532], [6.377, 3.885, 14.792], [1.167, 4.337, 14.253], [0.402, 8.187, 12.396], [6.412, 0.726, 17.214]]}, "notes_on_the_results": {"known_limit": "Where our DFT code holds a lanthanide's 4f shell in the core, it uses pslibrary's PAW files with an added f projector. That projector was set by agreement with VASP, so a repeat in VASP isn't wholly independent. "}, "run_times": ["melt and quench of 2 cells with the learned potential PET-MAD, 64 runs (164 atoms): 2,379 to 7,115 s each on 4 vCPUs (AMD EPYC, Intel Xeon).", "r²SCAN relaxation in our DFT code, 128 runs (164 atoms): 133 to 1,207 s each on 16 vCPUs (AMD EPYC, Intel Xeon).", "HSE06 single point in our DFT code, 4 runs (164 atoms): 446 to 975 s each on 16 vCPUs (AMD EPYC, Intel Xeon)."]}